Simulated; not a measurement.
{"formula": "LaIrCuZn", "space_group": "R3m", "property": "Bader charges", "method": {"name": "r²SCAN, with Bader's analysis of the density", "program": "our DFT code", "known_error": "In our tests on over 100 crystals, our DFT code's and VASP's mean charges of an element differed by 0.01 e in the median, and by about 0.3 e at most, in perchlorates, where our DFT code's match a calculation with all the electrons."}, "notes": ["A Bader charge is not an oxidation state: in a salt it's usually smaller, and in an alloy it also counts how the atoms share the space.", "Our own script averages the atoms' charges, and gives any maximum of the density on a bond between two like atoms of a non-metal or metalloid to those atoms.", "Electrons between the atoms, as in an electride, count as an atom's unless the density has a maximum there.", "The values leave out spin–orbit coupling."], "values": {"mean_charges_e": {"La": 1.51, "Ir": -1.39, "Cu": -0.29, "Zn": 0.18}, "mean_basin_volumes_Å3": {"La": 22.7, "Ir": 25.1, "Cu": 16.6, "Zn": 15.0}}, "structure": {"cell": {"a": 4.32, "c": 14.748}, "sites": [["La", "3a", 0, 0, 0], ["Ir", "3a", 0, 0, 0.2044], ["Cu", "3a", 0, 0, 0.8057], ["Zn", "3a", 0, 0, 0.5116]], "relaxed_in": "r²SCAN", "starting_structure": "a calculated one from the Alexandria database"}, "ground_state": {"method": "r²SCAN", "program": "our DFT code", "energy_above_hull_meV_per_atom": 73, "magnetic_order": "none"}, "run_times": {"this_property": ["Our DFT code, r²SCAN single point with Bader charges (4 atoms, 2,700 k-points): 47 s on 4 vCPUs (AMD EPYC)."]}}